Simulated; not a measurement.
{"formula": "La3AsS6", "space_group": "Cmc2_1", "property": "phonon spectrum", "method": {"name": "harmonic phonons by finite displacements in r²SCAN+rVV10", "program": "Our DFT code for the forces and phonopy 4.13 for the interpolation, with our own scripts for the force constants and sums", "known_error": "In our tests of r²SCAN, 11 of 136 crystals with a measured structure had an imaginary mode, and in 7 crystals whose lowest mode was at 20i to 73i cm⁻¹, VASP's lay within 9 cm⁻¹ of it."}, "notes": ["The LO–TO splitting is from Born charges and ε∞ found by perturbation theory in our DFT code with r²SCAN.", "The optical frequencies at Γ are without the shift of the longitudinal modes.", "The zone's boundary is listed only where a wave doubles the cell.", "A negative frequency is an imaginary one.", "Wavevectors q are in the reciprocal axes of the conventional cell. After ≡ comes the shortest equivalent one.", "The remaining notes are on the crystal's structure and ground state.", "The gap in r²SCAN+rVV10 is typically 20 to 30% too narrow, by our tests."], "caution": "Some of these results are doubtful; see the notes after them.", "values": {"has_imaginary_modes": null, "highest_frequency_cm-1": 368, "optical_frequencies_at_gamma_cm-1": [28, 58, 58, 63, 64, 75, 78, 80, 83, 87, 91, 93, 98, 103, 104, 107, 117, 124, 137, 141, 148, 150, 164, 168, 173, 177, 181, 182, 192, 192, 195, 197, 199, 201, 202, 205, 216, 217, 218, 222, 224, 229, 236, 238, 244, 257, 264, 270, 271, 274, 282, 294, 297, 322, 336, 356, 356], "highest_longitudinal_frequency_at_gamma_cm-1": 366, "frequencies_at_zone_boundary_cm-1": {"q = (1, 0, 0) ≡ (0, 1, 0)": [-8, 37, 50, 51, 54, 56, 60, 71, 75, 81, 82, 85, 87, 87, 98, 103, 113, 113, 114, 118, 123, 124, 135, 136, 137, 137, 177, 178, 180, 183, 186, 188, 194, 197, 198, 200, 202, 205, 209, 212, 219, 220, 221, 228, 237, 242, 242, 250, 257, 260, 263, 278, 285, 291, 301, 306, 321, 342, 354, 368], "q = (1/2, 1/2, 0)": [26, 36, 41, 42, 53, 57, 67, 74, 74, 82, 83, 85, 87, 90, 91, 94, 98, 104, 106, 115, 133, 136, 141, 144, 146, 147, 168, 174, 183, 184, 186, 190, 194, 197, 201, 202, 204, 207, 207, 213, 216, 218, 221, 232, 235, 242, 247, 250, 253, 257, 266, 282, 286, 287, 294, 296, 335, 339, 356, 363], "q = (0, 0, 1/2)": [33, 33, 40, 40, 54, 54, 69, 69, 69, 69, 81, 81, 90, 90, 94, 94, 107, 107, 120, 120, 128, 128, 145, 145, 150, 150, 178, 178, 185, 185, 189, 189, 193, 193, 200, 200, 200, 200, 213, 213, 216, 216, 233, 233, 239, 239, 245, 245, 265, 265, 265, 265, 280, 280, 305, 305, 328, 328, 358, 358], "q = (1/2, 1/2, 1/2)": [40, 40, 54, 54, 58, 58, 68, 68, 73, 73, 78, 78, 90, 90, 100, 100, 108, 108, 115, 115, 122, 122, 138, 138, 148, 148, 179, 179, 186, 186, 196, 196, 197, 197, 200, 200, 205, 205, 210, 210, 218, 218, 230, 230, 235, 235, 245, 245, 261, 261, 274, 274, 284, 284, 293, 293, 331, 331, 358, 358], "q = (1, 0, 1/2)": [44, 44, 57, 57, 66, 66, 68, 68, 76, 76, 82, 82, 86, 86, 98, 98, 102, 102, 117, 117, 126, 126, 136, 136, 138, 138, 184, 184, 187, 187, 193, 193, 193, 193, 202, 202, 207, 207, 209, 209, 218, 218, 234, 234, 234, 234, 249, 249, 259, 259, 267, 267, 281, 281, 298, 298, 331, 331, 360, 360]}, "dispersion_cm-1": {"(ζ, 0, 0)": {"ζ = 0": [0, 0, 0, 28, 58, 58, 63, 64, 75, 78, 80, 83, 87, 91, 95, 98, 103, 104, 107, 117, 124, 137, 141, 150, 151, 164, 168, 173, 177, 181, 182, 191, 195, 197, 199, 201, 201, 205, 205, 217, 218, 219, 224, 229, 236, 238, 244, 257, 264, 264, 270, 271, 278, 282, 294, 297, 336, 351, 356, 356], "ζ = 1/2*": [14, 32, 41, 45, 56, 62, 66, 69, 71, 75, 79, 84, 88, 93, 93, 97, 99, 104, 115, 120, 124, 129, 141, 144, 144, 151, 170, 176, 180, 185, 187, 191, 194, 195, 200, 202, 204, 206, 208, 212, 217, 222, 222, 229, 234, 244, 247, 250, 256, 257, 268, 281, 283, 284, 292, 301, 332, 346, 355, 363], "ζ = 1": [-8, 37, 50, 51, 54, 56, 60, 71, 75, 81, 82, 85, 87, 87, 98, 103, 113, 113, 114, 118, 123, 124, 135, 136, 137, 137, 177, 178, 180, 183, 186, 188, 194, 197, 198, 200, 202, 205, 209, 212, 219, 220, 221, 228, 237, 242, 242, 250, 257, 260, 263, 278, 285, 291, 301, 306, 321, 342, 354, 368]}, "(0, ζ, 0)": {"ζ = 0": [0, 0, 0, 28, 58, 58, 63, 64, 75, 79, 80, 83, 87, 92, 93, 98, 103, 104, 109, 117, 125, 137, 141, 148, 150, 164, 168, 176, 177, 181, 182, 192, 195, 197, 198, 199, 201, 202, 212, 216, 217, 222, 224, 229, 236, 238, 241, 257, 257, 265, 270, 271, 274, 293, 297, 308, 322, 336, 356, 366], "ζ = 1/2*": [16, 24, 27, 51, 58, 61, 62, 68, 73, 74, 79, 81, 87, 90, 95, 100, 104, 108, 115, 119, 125, 130, 137, 141, 143, 156, 172, 177, 181, 183, 184, 191, 192, 195, 197, 200, 204, 206, 207, 212, 218, 221, 222, 230, 236, 241, 241, 252, 256, 260, 265, 277, 286, 291, 296, 307, 322, 340, 355, 367], "ζ = 1": [-8, 37, 50, 51, 54, 56, 60, 71, 75, 81, 82, 85, 87, 87, 98, 103, 113, 113, 114, 118, 123, 124, 135, 136, 137, 137, 177, 178, 180, 183, 186, 188, 194, 197, 198, 200, 202, 205, 209, 212, 219, 220, 221, 228, 237, 242, 242, 250, 257, 260, 263, 278, 285, 291, 301, 306, 321, 342, 354, 368]}, "(0, 0, ζ)": {"ζ = 0": [0, 0, 0, 28, 58, 58, 63, 64, 75, 78, 80, 83, 87, 91, 93, 98, 103, 104, 107, 119, 124, 137, 145, 148, 150, 164, 168, 173, 177, 181, 184, 191, 192, 195, 199, 201, 202, 205, 209, 216, 217, 218, 222, 229, 236, 238, 244, 245, 264, 270, 271, 274, 282, 286, 294, 315, 322, 336, 356, 360], "ζ = 1/4*": [19, 21, 33, 43, 56, 59, 59, 64, 71, 76, 80, 84, 86, 89, 94, 95, 103, 104, 117, 118, 129, 135, 145, 149, 150, 153, 173, 177, 181, 182, 186, 192, 192, 197, 197, 201, 201, 203, 210, 216, 216, 217, 226, 228, 238, 241, 243, 245, 267, 267, 268, 270, 278, 285, 298, 312, 323, 334, 356, 359], "ζ = 1/2": [33, 33, 40, 40, 54, 54, 69, 69, 69, 69, 81, 81, 90, 90, 94, 94, 107, 107, 120, 120, 128, 128, 145, 145, 150, 150, 178, 178, 185, 185, 189, 189, 193, 193, 200, 200, 200, 200, 213, 213, 216, 216, 233, 233, 239, 239, 245, 245, 265, 265, 265, 265, 280, 280, 305, 305, 328, 328, 358, 358]}}, "density_of_states": {"bin_width_cm-1": 20, "percent_of_modes": [0, 3, 6, 8, 9, 6, 5, 5, 3, 12, 11, 6, 6, 5, 5, 1, 3, 3, 1], "percent_imaginary": "<0.1"}, "mean_frequency_cm-1": null, "zero_point_energy_meV_per_atom": null, "vibrational_entropy_J_per_K_mol_atoms": null, "isochoric_heat_capacity_J_per_K_mol_atoms": null}, "structure": {"cell": {"a": 11.015, "b": 13.647, "c": 7.196}, "sites": [["La", "4a", 0, 0.103, 0], ["La", "8b", 0.1879, 0.3976, 0.0655], ["As", "4a", 0, 0.3217, 0.6349], ["S", "4a", 0, 0.2792, 0.2089], ["S", "4a", 0, 0.4722, 0.7977], ["S", "8b", 0.1586, 0.2445, 0.7728], ["S", "8b", 0.1621, 0.0202, 0.2825]], "relaxed_in": "r²SCAN+rVV10", "starting_structure": "a calculated one from the Alexandria database"}, "ground_state": {"method": "r²SCAN+rVV10", "program": "our DFT code", "energy_above_hull_meV_per_atom": 69, "magnetic_order": "none"}, "notes_on_the_results": {"notes": ["The force constants are from frozen waves at 6 distinct wavevectors, on a superlattice that is at least 14 Å across. One more wave was calculated, where the interpolation was imaginary.", "It isn't settled whether any mode is imaginary. The lowest calculated mode is 8i cm⁻¹ at the zone-boundary point q = (1, 0, 0) ≡ (0, 1, 0). That mode's stiffness is within the calculation's noise of zero. It has 37% of its kinetic energy on S, 35% on As and 29% on La.", "The sums over the modes don't count as values, since they need every mode to be real, which is in doubt. With every imaginary mode taken as a real one of the same size, the sums over the zone give a mean frequency of 176 cm⁻¹, a zero-point energy of 32.7 meV per atom, and at 298 K an entropy of 33.9 and a heat capacity of 23.2 J/(K·mol of atoms). The lowest gap in the spectrum runs from 315 to 321 cm⁻¹.", "The dispersion's lines are in the reciprocal axes of the conventional cell, and run from Γ up to the wave that doubles the primitive cell. A point with * is interpolated, which is least sure for the lowest branches, and can make a real mode imaginary. At ζ = 0 the longitudinal modes have their shift for that direction. Here the interpolation may well make the lowest modes too soft."]}, "run_times": {"this_property": ["Our DFT code, r²SCAN+rVV10 single point, 165 runs: from 9 s (20 atoms, 75 k-points) to 7.0 min (100 atoms, 15 k-points) on 16 vCPUs, summing to 2.4 h.", "Our DFT code, r²SCAN DFPT permittivity and Born charges with their ground state (20 atoms, 36 k-points, further k-points of its own for the field's response): 2.6 min on 4 vCPUs (Intel Xeon Platinum 8488C).", "phonopy, phonon spectrum and thermal properties from given force constants (20 atoms): 7 s on 4 vCPUs (Intel Xeon).", "phonopy, phonon density of states from given force constants (20 atoms): 2 s on 4 vCPUs (Intel Xeon).", "phonopy, phonon dispersion from given force constants (20 atoms): 2 s on 4 vCPUs (Intel Xeon).", "Together these used 38 vCPU-hours."]}}